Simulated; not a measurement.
{"series": "Fluorite oxides with 2 K on cation sites and 3 anion vacancies, in a cell of 32 formula units, stress-free", "what_changes": "the host", "about": "These values are gathered from the members' own records, and the series may have further members that aren't given here. A pair of members is compared in the methods that have both. The methods disagree on it if two put it in opposite orders, each by more than any stated margin, and it's otherwise too close to tell if one is within that margin. Signs are counted likewise. A percentage is null where the mean size is within the margin. Agreement between methods doesn't show that they're right.", "quantities": [{"quantity": "the monoclinic (P2₁/c) phase's energy over the polar phase's, in meV per formula unit", "methods_and_checks": ["DFT, from structures that the learned potential PET-MAD proposed. Each semilocal functional has its own relaxations, and any other method is a single point on those of r²SCAN+rVV10. The nearest checks against measurements follow, for r²SCAN+rVV10. The tetragonal phase's energy over the monoclinic's at 0 K, against the heats of that change in hot HfO2 and ZrO2: 28% too high on 2 values (mark 30%); the change is 98% off. This missed our marks. Whether the dopants with which one lab found a high remanent polarisation (Y, La, Sr, Ba, Nd, Sm and Er) favour polar over monoclinic HfO2, at 6.25%, more than those with a low one (Al, Ga, In, Mg, Co and Ni): 42 of 42 pairs go the right way. This met our marks. The order within either group wasn't tested. Which way HfO2's phases move with more Y, Sr, Ba, Mg or Ce, against experiment: 5 of 6 go the right way. This met our marks. The wrong one is Mg's."], "members": [{"member": "Hf0.5Zr0.5O2", "note": "Its own record lists a doubt. Of two searches for the stress-free polar phase, before any neutral vacancy was added, the less distorted cell was kept, which lay 10% of the way to another phase or variant. The other, at 27%, was 7 meV per formula unit lower in r²SCAN+rVV10.", "r²SCAN+rVV10": -26.2, "r²SCAN": -41.3, "PBEsol": -41.4, "LDA": -29.6, "HSE06": -52.9}, {"member": "HfO2", "note": "Its own record lists a doubt. The cell that is listed as the polar phase is strongly distorted, and lies 33% of the way to the antipolar phase.", "r²SCAN": -50.4, "PBEsol": -48.6, "LDA": -36.1, "HSE06": -59.2}, {"member": "ZrO2", "note": "Its own record lists a doubt. Of two searches for the stress-free polar phase, before any neutral vacancy was added, the less distorted cell was kept, which lay 10% of the way to another phase or variant. The other, at 29%, was 10 meV per formula unit lower in r²SCAN+rVV10.", "r²SCAN+rVV10": -19.7, "r²SCAN": -33.9, "PBEsol": -35.2, "LDA": -23.0, "HSE06": -46.4}]}, {"quantity": "the tetragonal (P4₂/nmc) phase's energy over the polar phase's, in meV per formula unit", "methods_and_checks": ["DFT, from structures that the learned potential PET-MAD proposed. Each semilocal functional has its own relaxations, and any other method is a single point on those of r²SCAN+rVV10. The nearest checks against measurements follow, for r²SCAN+rVV10. The tetragonal phase's energy over the monoclinic's at 0 K, against the heats of that change in hot HfO2 and ZrO2: 28% too high on 2 values (mark 30%); the change is 98% off. This missed our marks. Whether the dopants with which one lab found a high remanent polarisation (Y, La, Sr, Ba, Nd, Sm and Er) favour polar over monoclinic HfO2, at 6.25%, more than those with a low one (Al, Ga, In, Mg, Co and Ni): 42 of 42 pairs go the right way. This met our marks. The order within either group wasn't tested. Which way HfO2's phases move with more Y, Sr, Ba, Mg or Ce, against experiment: 5 of 6 go the right way. This met our marks. The wrong one is Mg's."], "members": [{"member": "Hf0.5Zr0.5O2", "note": "Its own record lists a doubt. Of two searches for the stress-free polar phase, before any neutral vacancy was added, the less distorted cell was kept, which lay 10% of the way to another phase or variant. The other, at 27%, was 7 meV per formula unit lower in r²SCAN+rVV10. The cell that is listed as tetragonal is so only on average. It has distorted with the cell's own period, and only 43% of the Hf and Zr that could have eight bonds keep them. An undistorted tetragonal phase would lie higher.", "r²SCAN+rVV10": -53.6, "r²SCAN": -51.8, "PBEsol": -53.3, "LDA": -63.8, "HSE06": -56.8}, {"member": "HfO2", "note": "Its own record lists a doubt. The cell that is listed as the polar phase is strongly distorted, and lies 33% of the way to the antipolar phase. The cell that is listed as tetragonal is so only on average. It has distorted with the cell's own period, and only 37% of the Hf and Zr that could have eight bonds keep them. An undistorted tetragonal phase would lie higher.", "r²SCAN": -53.2, "PBEsol": -53.8, "LDA": -59.6, "HSE06": -58.5}, {"member": "ZrO2", "note": "In r²SCAN+rVV10 the tetragonal cell is nearer to the cubic phase than to the tetragonal one. Its own record lists a doubt. Of two searches for the stress-free polar phase, before any neutral vacancy was added, the less distorted cell was kept, which lay 10% of the way to another phase or variant. The other, at 29%, was 10 meV per formula unit lower in r²SCAN+rVV10. The cell that is listed as tetragonal is so only on average. It has distorted with the cell's own period, and only 43% of the Hf and Zr that could have eight bonds keep them. An undistorted tetragonal phase would lie higher. In r²SCAN, the tetragonal phase distorted past our own limits for counting it as that phase.", "r²SCAN+rVV10": -64.4, "PBEsol": -59.7, "LDA": -72.1, "HSE06": -64.4}]}, {"quantity": "the polar phase's gap, in eV", "methods_and_checks": ["DFT, from structures that the learned potential PET-MAD proposed. Each semilocal functional has its own relaxations, and any other method is a single point on those of r²SCAN+rVV10. The gap counts a defect's level. The nearest checks against measurements follow. The HSE06 gap, against a film of Hf0.5Zr0.5O2: 6% too high on 1 value (mark 10%). This met our marks."], "members": [{"member": "Hf0.5Zr0.5O2", "note": "Its own record lists a doubt. Of two searches for the stress-free polar phase, before any neutral vacancy was added, the less distorted cell was kept, which lay 10% of the way to another phase or variant. The other, at 27%, was 7 meV per formula unit lower in r²SCAN+rVV10.", "r²SCAN+rVV10": 3.9, "r²SCAN": 3.96, "PBEsol": 3.52, "LDA": 3.46, "HSE06": 5.05}, {"member": "HfO2", "note": "Its own record lists a doubt. The cell that is listed as the polar phase is strongly distorted, and lies 33% of the way to the antipolar phase.", "r²SCAN+rVV10": 4.34, "r²SCAN": 4.33, "PBEsol": 3.81, "LDA": 3.79, "HSE06": 5.53}, {"member": "ZrO2", "note": "Its own record lists a doubt. Of two searches for the stress-free polar phase, before any neutral vacancy was added, the less distorted cell was kept, which lay 10% of the way to another phase or variant. The other, at 29%, was 10 meV per formula unit lower in r²SCAN+rVV10.", "r²SCAN+rVV10": 3.91, "r²SCAN": 3.97, "PBEsol": 3.51, "LDA": 3.46, "HSE06": 5.05}], "agreement": {"margin": 0.03, "all methods": {"on_each_member's_sign": {"agree": 3, "disagree": 0}, "on_each_pair's_order": {"agree": 2, "disagree": 0, "too_close_to_tell": 1}}, "r²SCAN against r²SCAN+rVV10": {"on_each_member's_sign": {"agree": 3, "disagree": 0}, "on_each_pair's_order": {"agree": 2, "disagree": 0, "too_close_to_tell": 1}, "mean_difference": 0.0367, "mean_absolute_difference_as_percent_of_the_mean_size": 1.1, "mean_absolute_difference_in_changes_between_members_as_percent_of_their_mean_size": 15.9}, "PBEsol against r²SCAN+rVV10": {"on_each_member's_sign": {"agree": 3, "disagree": 0}, "on_each_pair's_order": {"agree": 2, "disagree": 0, "too_close_to_tell": 1}, "mean_difference": -0.437, "mean_absolute_difference_as_percent_of_the_mean_size": 10.8, "mean_absolute_difference_in_changes_between_members_as_percent_of_their_mean_size": 34.1}, "LDA against r²SCAN+rVV10": {"on_each_member's_sign": {"agree": 3, "disagree": 0}, "on_each_pair's_order": {"agree": 2, "disagree": 0, "too_close_to_tell": 1}, "mean_difference": -0.48, "mean_absolute_difference_as_percent_of_the_mean_size": 11.9, "mean_absolute_difference_in_changes_between_members_as_percent_of_their_mean_size": 25.0}, "HSE06 against r²SCAN+rVV10": {"on_each_member's_sign": {"agree": 3, "disagree": 0}, "on_each_pair's_order": {"agree": 2, "disagree": 0, "too_close_to_tell": 1}, "mean_difference": 1.16, "mean_absolute_difference_as_percent_of_the_mean_size": 28.6, "mean_absolute_difference_in_changes_between_members_as_percent_of_their_mean_size": 11.4}}}]}